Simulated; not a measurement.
{"material": "amorphous SiO₂/largely crystalline HfO₂ with an oxide layer of 75% Lu and 25% Gd", "family": "dipole layers between amorphous silica and largely crystalline hafnia", "design": {"dopant": "Lu", "codopant": "Gd", "share": 25}, "added_cations_1e14_per_cm2": {"Gd": 1.81, "Lu": 5.44}, "method": "Learned potentials made this structure. NEP89 quenched the two films, and PET-MAD relaxed them, and then, with every mass set to 25 u, melted the middle of the stack at 5000 K, held it at 3200 K for 4.5 ps, cooled it to 1400 K in 9 ps and then to 100 K, and relaxed it. r²SCAN in VASP at 420 eV (PAW, Γ point, dipole correction) then relaxed it for up to 12 steps, towards 0.12 eV/Å. Atoms tagged 0 stayed where the potentials put them, and those tagged 2 moved as one body. A threshold shift is the vacuum step of a blank, which is the same stack with a layer of HfO₂, less this stack's. The learned potential is poor for open 4f shells, so it melted Y in place of Gd, and only the DFT relaxation tells the two apart. There Gd is trivalent, with its 4f electrons held in the core, so their levels are left out of the gap. Our DFT code has no PAW file of Eu, Gd or Yb with 4f in the core, so VASP calculated these cells. The undoped ones are our DFT code's.", "check_against_measurements": "This method missed its check: for six elements, differences between mean shifts were 0.32 V off, where 0.25 was allowed and predicting no change gives 0.44. That supports a large change's direction, and not its size. The other quantities are unchecked. Measured with Gd alone, in other stacks: about −0.35 V from a cap of unknown dose, though +0.11 V without the gate's silicon overlayer (Caraveo-Frescas et al., Applied Physics Letters, 2012). No measured shift was compared for Lu.", "limits": "There is no silicon channel, gate metal or fixed charge, and the layer was put at the interface by hand. The potentials have no explicit long-range electrostatics. PET-MAD's energies favour large dipoles more than r²SCAN's do, so it probably exaggerates differences between layers. The slab's free faces can set its gap. The melt's height is fixed by an assumed volume for each oxide, which the added thickness mostly repeats.", "note": "This is one small glass. Its step scatters from glass to glass by 0.6 to 1.2 V, depending on the layer, so only the mean of many is a prediction. A state's shares are of its weight inside VASP's PAW spheres, and another division would give other shares.", "zero_of_the_shifts": "The blank only adds HfO₂ to HfO₂, which should shift nothing, yet its vacuum step lies 0.26 ± 0.05 V from that of the stack with no layer, for an unknown cause. So the zero of these shifts is unsure by about that much, and those from the blank were mostly more negative than the measured ones.", "threshold_shift_of_all_cells_V": {"mean": -0.373, "standard_error": 0.072, "cells": 128, "mean_from_the_stack_with_no_layer": -0.108}, "r2SCAN": {"vacuum_step_hafnia_less_silica_eV": -0.544, "slab_gap_eV": 3.969, "highest_filled_state_shares": {"O": 0.95, "Si": 0.0, "Hf": 0.05, "Lu": 0.0, "Gd": 0.0}, "lowest_empty_state_shares": {"O": 0.11, "Si": 0.0, "Hf": 0.84, "Lu": 0.02, "Gd": 0.03}, "threshold_shift_V": -1.044, "largest_force_left_eV_per_angstrom": 0.171, "dopants": {"Gd": {"effective_coordination_number": 5.64, "oxygen_bond_angstrom": 2.293, "share_of_its_oxygens_on_Si": 0.33, "share_of_its_oxygens_on_Hf": 0.67}, "Lu": {"effective_coordination_number": 5.01, "oxygen_bond_angstrom": 2.189, "share_of_its_oxygens_on_Si": 0.62, "share_of_its_oxygens_on_Hf": 0.42}}, "Si_O_Si_bridges": 42, "oxygens_on_one_Si": 13, "O_O_bonds": 0}, "structure_from_the_learned_potentials": {"cell_angstrom": [10.5, 10.5, 29.0], "elements": "O Si O O Si O O O O O O O Si Si O O Si Si O O Si O O O O O O Si Si O Si Si O Si Si Si O Si O O O Si Si O O O O O Si Si O O Si Si O O O O O O Si O O O O Si O O O O Si O O O O Hf O O Hf O O O O O O O Hf O O O O O O Hf O O O O Hf O O O Hf Hf O O Hf Hf O O O O O O O O Hf O Hf O Hf Hf O Hf O Hf O Hf O Hf Hf O Hf O O Hf O Hf Hf O O Hf O Hf Lu O O Gd O O O O O O O Lu O Lu Gd O Lu Lu Lu O", "tags": "11101010001001110000010010011111101100010101111100010010000101001011001012222211221111222121212211221211112221111112122212222121211121212221121111111111111111111111", "positions_angstrom": [[6.876, 3.737, 10.52], [2.554, 8.914, 12.139], [0.882, 3.757, 11.994], [10.174, 3.996, 5.158], [6.269, 2.473, 11.304], [6.128, 1.006, 5.636], [5.634, 1.548, 10.107], [4.032, 7.667, 8.259], [0.287, 7.834, 7.474], [8.171, 8.088, 7.823], [5.189, 0.409, 12.443], [9.475, 1.37, 5.549], [5.433, 10.312, 6.53], [2.935, 4.341, 9.402], [8.789, 9.956, 11.406], [10.17, 1.703, 10.839], [9.619, 8.668, 8.224], [2.504, 10.096, 6.792], [2.319, 4.42, 5.536], [2.261, 8.677, 5.99], [0.765, 8.012, 5.929], [7.299, 7.139, 9.977], [1.303, 0.606, 6.419], [10.314, 9.224, 5.319], [9.588, 8.354, 9.819], [5.412, 8.695, 6.213], [7.575, 3.194, 5.46], [4.766, 4.741, 11.889], [5.215, 9.51, 11.671], [4.266, 4.479, 10.341], [8.291, 8.404, 10.964], [10.082, 1.672, 15.497], [10.029, 4.139, 9.822], [4.936, 7.294, 6.955], [10.429, 4.092, 13.384], [0.544, 3.032, 10.56], [6.409, 2.52, 7.762], [6.594, 1.3, 8.824], [6.242, 6.45, 7.402], [1.984, 5.573, 9.765], [8.523, 5.543, 8.382], [8.682, 0.987, 10.924], [10.264, 0.127, 6.203], [8.084, 1.075, 9.405], [1.957, 2.99, 9.748], [6.062, 5.679, 12.286], [8.68, 7.29, 12.106], [10.372, 2.791, 14.336], [9.132, 2.937, 5.866], [0.816, 5.0, 5.79], [6.099, 10.469, 8.013], [2.396, 8.295, 10.568], [6.217, 2.586, 6.137], [9.75, 4.507, 8.256], [5.113, 3.132, 12.35], [9.269, 3.171, 7.471], [0.504, 5.069, 7.388], [4.152, 6.164, 6.079], [0.719, 6.55, 5.226], [4.631, 9.458, 10.133], [3.755, 4.588, 6.309], [10.1, 7.912, 16.587], [2.544, 9.824, 8.384], [3.454, 4.271, 7.873], [2.23, 10.439, 12.453], [7.463, 6.754, 8.395], [0.381, 2.193, 16.858], [7.619, 1.738, 11.912], [3.888, 0.28, 6.389], [4.923, 3.544, 5.811], [3.405, 8.778, 9.31], [9.679, 10.195, 7.666], [3.85, 0.55, 20.174], [2.856, 2.444, 21.822], [0.13, 2.435, 22.017], [4.26, 7.685, 22.312], [2.888, 0.686, 23.773], [8.14, 0.687, 23.773], [1.076, 6.911, 17.486], [8.611, 9.637, 18.013], [0.124, 5.932, 22.021], [8.134, 4.186, 23.788], [9.423, 4.02, 20.144], [6.9, 4.753, 19.73], [8.534, 1.357, 15.723], [4.297, 4.276, 20.194], [9.507, 4.182, 22.312], [2.884, 4.184, 23.783], [0.449, 0.68, 23.832], [2.064, 5.341, 16.649], [2.847, 5.929, 21.825], [3.481, 9.647, 17.79], [8.097, 5.93, 21.827], [5.198, 5.862, 19.307], [8.107, 2.446, 21.827], [0.13, 9.43, 22.013], [0.839, 5.371, 13.839], [2.052, 3.026, 18.802], [1.598, 2.434, 23.404], [8.136, 7.683, 23.778], [4.919, 4.514, 17.747], [5.695, 7.69, 23.842], [4.41, 8.789, 16.232], [3.2, 3.659, 16.625], [3.913, 1.922, 17.474], [9.603, 0.813, 20.195], [4.26, 4.186, 22.312], [6.848, 2.438, 23.409], [5.376, 9.434, 22.02], [9.017, 4.541, 12.82], [8.628, 2.319, 18.323], [6.064, 1.891, 19.078], [7.345, 6.383, 15.52], [9.368, 7.734, 20.161], [6.345, 9.31, 16.543], [0.445, 7.683, 23.837], [3.967, 2.393, 19.42], [5.7, 0.686, 23.835], [9.512, 7.681, 22.309], [5.693, 4.186, 23.841], [8.039, 8.044, 16.639], [4.266, 0.688, 22.308], [2.884, 7.683, 23.779], [6.844, 5.935, 23.412], [5.381, 2.439, 22.019], [5.589, 5.813, 16.259], [5.373, 5.938, 22.026], [10.035, 9.525, 19.388], [2.854, 9.433, 21.824], [8.682, 5.94, 19.53], [7.571, 2.888, 19.884], [4.891, 7.264, 14.906], [1.596, 9.43, 23.404], [2.703, 2.38, 15.197], [8.106, 9.433, 21.825], [0.179, 2.236, 18.883], [0.442, 4.182, 23.838], [9.517, 0.682, 22.307], [6.846, 9.435, 23.406], [7.239, 6.715, 18.207], [4.317, 4.658, 15.24], [1.592, 5.93, 23.408], [4.265, 7.645, 20.103], [3.072, 9.2, 19.663], [0.159, 8.754, 14.676], [3.68, 10.31, 15.174], [0.459, 0.271, 15.213], [2.784, 6.226, 14.616], [3.421, 5.43, 12.555], [1.588, 7.884, 12.995], [4.639, 7.039, 17.528], [4.124, 8.55, 12.485], [8.48, 8.579, 14.705], [2.088, 7.951, 15.85], [1.351, 8.237, 19.061], [1.57, 6.049, 11.696], [6.663, 8.751, 11.767], [3.558, 1.167, 13.546], [7.273, 0.819, 17.333], [1.02, 0.325, 18.641], [7.014, 7.38, 13.568], [2.25, 0.672, 16.654], [7.975, 5.279, 11.182], [10.122, 5.809, 18.212]]}, "structure_after_r2SCAN": {"cell_angstrom": [10.5, 10.5, 29.0], "elements": "O Si O O Si O O O O O O O Si Si O O Si Si O O Si O O O O O O Si Si O Si Si O Si Si Si O Si O O O Si Si O O O O O Si Si O O Si Si O O O O O O Si O O O O Si O O O O Si O O O O Hf O O Hf O O O O O O O Hf O O O O O O Hf O O O O Hf O O O Hf Hf O O Hf Hf O O O O O O O O Hf O Hf O Hf Hf O Hf O Hf O Hf O Hf Hf O Hf O O Hf O Hf Hf O O Hf O Hf Lu O O Gd O O O O O O O Lu O Lu Gd O Lu Lu Lu O", "tags": "11101010001001110000010010011111101100010101111100010010000101001011001012222211221111222121212211221211112221111112122212222121211121212221121111111111111111111111", "positions_angstrom": [[6.942, 3.693, 10.547], [2.633, 8.976, 12.114], [0.926, 3.848, 11.949], [10.174, 3.996, 5.158], [6.298, 2.431, 11.318], [6.128, 1.006, 5.636], [5.633, 1.557, 10.096], [4.032, 7.667, 8.259], [0.287, 7.834, 7.474], [8.171, 8.088, 7.823], [5.335, 0.403, 12.374], [9.475, 1.37, 5.549], [5.433, 10.312, 6.53], [2.972, 4.342, 9.408], [8.843, 9.954, 11.376], [10.197, 1.738, 10.837], [9.619, 8.668, 8.224], [2.504, 10.096, 6.792], [2.319, 4.42, 5.536], [2.261, 8.677, 5.99], [0.765, 8.012, 5.929], [7.327, 7.127, 9.979], [1.303, 0.606, 6.419], [10.314, 9.224, 5.319], [9.622, 8.343, 9.807], [5.412, 8.695, 6.213], [7.575, 3.194, 5.46], [4.813, 4.74, 11.853], [5.306, 9.474, 11.656], [4.338, 4.442, 10.301], [8.342, 8.394, 10.954], [10.383, 1.746, 15.428], [10.047, 4.161, 9.817], [4.936, 7.294, 6.955], [10.518, 4.195, 13.348], [0.574, 3.066, 10.553], [6.409, 2.52, 7.762], [6.594, 1.3, 8.824], [6.242, 6.45, 7.402], [2.048, 5.594, 9.774], [8.523, 5.543, 8.382], [8.721, 0.992, 10.918], [10.264, 0.127, 6.203], [8.085, 1.062, 9.408], [1.983, 3.003, 9.741], [6.129, 5.632, 12.267], [8.781, 7.262, 12.062], [10.571, 2.889, 14.277], [9.132, 2.937, 5.866], [0.816, 5.0, 5.79], [6.099, 10.469, 8.013], [2.437, 8.323, 10.563], [6.217, 2.586, 6.137], [9.75, 4.507, 8.256], [5.124, 3.107, 12.341], [9.269, 3.171, 7.471], [0.504, 5.069, 7.388], [4.152, 6.164, 6.079], [0.719, 6.55, 5.226], [4.702, 9.42, 10.12], [3.755, 4.588, 6.309], [10.367, 8.12, 16.687], [2.544, 9.824, 8.384], [3.454, 4.271, 7.873], [2.379, 10.52, 12.386], [7.463, 6.754, 8.395], [0.71, 2.305, 16.75], [7.656, 1.71, 11.927], [3.888, 0.28, 6.389], [4.923, 3.544, 5.811], [3.438, 8.792, 9.304], [9.679, 10.195, 7.666], [4.233, 0.559, 20.007], [3.264, 2.449, 21.636], [0.538, 2.441, 21.83], [4.668, 7.691, 22.126], [3.296, 0.692, 23.587], [8.548, 0.693, 23.587], [1.345, 6.964, 17.421], [8.774, 9.676, 17.98], [0.532, 5.938, 21.835], [8.542, 4.192, 23.601], [9.779, 4.02, 19.977], [7.261, 4.751, 19.542], [8.846, 1.382, 15.646], [4.702, 4.284, 20.035], [9.915, 4.188, 22.126], [3.292, 4.19, 23.596], [0.857, 0.686, 23.645], [2.3, 5.393, 16.559], [3.256, 5.935, 21.638], [3.826, 9.67, 17.654], [8.505, 5.936, 21.64], [5.572, 5.892, 19.12], [8.515, 2.452, 21.64], [0.539, 9.436, 21.827], [0.906, 5.5, 13.772], [2.345, 3.053, 18.727], [2.006, 2.44, 23.218], [8.545, 7.689, 23.591], [5.185, 4.546, 17.568], [6.104, 7.696, 23.656], [4.704, 8.805, 16.096], [3.389, 3.675, 16.517], [4.143, 1.962, 17.352], [10.009, 0.789, 20.044], [4.668, 4.192, 22.125], [7.257, 2.444, 23.223], [5.785, 9.44, 21.834], [9.074, 4.591, 12.811], [8.944, 2.279, 18.22], [6.355, 1.98, 18.923], [7.577, 6.389, 15.512], [9.764, 7.732, 19.993], [6.626, 9.278, 16.385], [0.854, 7.689, 23.65], [4.26, 2.424, 19.302], [6.108, 0.692, 23.648], [9.92, 7.687, 22.123], [6.101, 4.192, 23.654], [8.289, 8.052, 16.666], [4.674, 0.694, 22.122], [3.293, 7.689, 23.593], [7.252, 5.941, 23.226], [5.789, 2.444, 21.833], [5.773, 5.783, 16.055], [5.781, 5.944, 21.839], [10.358, 9.524, 19.181], [3.262, 9.439, 21.637], [9.006, 5.946, 19.422], [7.891, 2.899, 19.739], [5.151, 7.29, 14.756], [2.005, 9.436, 23.218], [2.935, 2.389, 15.099], [8.514, 9.439, 21.638], [0.484, 2.245, 18.761], [0.851, 4.188, 23.652], [9.925, 0.688, 22.12], [7.255, 9.441, 23.22], [7.513, 6.822, 18.233], [4.445, 4.674, 15.084], [2.001, 5.936, 23.222], [4.659, 7.664, 19.93], [3.456, 9.202, 19.524], [0.393, 8.836, 14.719], [3.961, 10.328, 15.05], [0.761, 0.355, 15.126], [2.941, 6.292, 14.508], [3.446, 5.457, 12.439], [1.663, 7.973, 12.979], [4.936, 7.045, 17.352], [4.185, 8.562, 12.47], [8.769, 8.531, 14.702], [2.289, 8.027, 15.799], [1.732, 8.25, 18.964], [1.585, 6.144, 11.647], [6.75, 8.712, 11.783], [3.739, 1.218, 13.465], [7.483, 0.841, 17.201], [1.298, 0.323, 18.389], [7.293, 7.415, 13.618], [2.567, 0.668, 16.544], [7.999, 5.266, 11.178], [10.344, 5.855, 18.011]]}, "run_times": ["melt and quench of 2 cells with the learned potential PET-MAD, 64 runs (164 atoms): 4,223 to 5,994 s each on 4 vCPUs (AMD EPYC).", "r²SCAN relaxation in VASP, 128 runs (164 atoms): 2,207 to 19,687 s each on 16 vCPUs (AMD EPYC, Intel Xeon).", "HSE06 single point in VASP, 4 runs (164 atoms): 1,446 to 2,193 s each on 16 vCPUs (AMD EPYC)."]}